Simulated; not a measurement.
{"formula": "Zr2FePt9", "space_group": "P4/mmm", "property": "altermagnetism and spin splitting", "method": {"name": "r²SCAN", "program": "dft", "known_error": "Its classing of a given order agreed with a second analysis for all 137 antiferromagnets in our tests, so it is as sure as the calculated order and structure."}, "notes": ["In the calculated order, spins are opposed in half of the Fe–Fe pairs at 3.98 Å and in all at 5.63 Å. The real crystal's pattern can be another.", "The values leave out spin–orbit coupling.", "The remaining notes are on the crystal's structure and ground state.", "r²SCAN puts the magnetic metals Cr, Fe and Co too low in energy beside many of their compounds, so one that has been made can seem unstable, most of all where that element is among its competing phases.", "r²SCAN can give a metal moments that are too large, or that the real one lacks, and can choose the wrong order."], "structure": {"cell": {"a": 3.984, "c": 11.905}, "sites": [["Zr", "2g", 0, 0, 0.3275], ["Fe", "1a", 0, 0, 0], ["Pt", "1c", 0.5, 0.5, 0], ["Pt", "2e", 0, 0.5, 0.5], ["Pt", "2h", 0.5, 0.5, 0.3307], ["Pt", "4i", 0, 0.5, 0.1607]], "relaxed_in": "r²SCAN", "starting_structure": "a calculated one from the Alexandria database"}, "values": {"is_altermagnet": false, "largest_spin_moment_within_a_sphere_μB": 3.68}, "ground_state": {"method": "r²SCAN", "program": "dft", "energy_above_hull_meV_per_atom": 3, "magnetic_order": "antiferromagnetic"}, "notes_on_the_results": {"notes": ["It isn't an altermagnet, since a translation takes one spin's atoms to the other's, which makes the two spins' bands the same at every k-point. None of the orders that were searched is one."]}}